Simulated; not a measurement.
{"formula": "BaSi2B2O8", "space_group": "Pnma", "property": "Seebeck coefficient against doping and temperature", "of": {"carriers": "holes"}, "method": {"name": "Boltzmann equation at a constant relaxation time, on HSE06's bands with spin–orbit coupling, as our own script fitted them to its levels and r²SCAN's", "program": "The DFT code and BoltzTraP2 26.3.1", "known_error": "In our only tests with gaps over 1 eV in r²SCAN, on three oxides and TiCoSb, whose gaps reach 2.2 eV, it fell short of all 14 measured coefficients, typically by a third. Our checks add no k-points between the lines that a note describes, so a value can occasionally be off by several times what they show, above all where many bands cross near an edge, as in a supercell."}, "notes": ["Each mass is that of one parabolic band with as many holes and the same conductivity or Seebeck coefficient.", "The values without an axis are for grains of all orientations side by side.", "While one sign of carrier conducts, the coefficient depends on how the relaxation time changes with energy, and not on its length. The second set of values has scattering in proportion to the density of states, which in doped crystals missed measurements by more, nearly always falling short, and sometimes had the wrong sign.", "Doping only moves the Fermi level in the static crystal's bands, which is crude at 10²¹ per cm³. Phonon drag and polarons are left out, and whether the crystal can be so doped or so heated isn't calculated.", "The remaining notes are on the crystal's structure and ground state.", "The gap in r²SCAN is typically 20 to 30% too narrow, by our tests."], "caution": "Some of these results are doubtful; see the notes after them.", "structure": {"cell": {"a": 8.162, "b": 8.205, "c": 9.065}, "sites": [["Ba", "4c", 0.1118, 0.25, 0.0825], ["Si", "8d", 0.0739, 0.0668, 0.6891], ["B", "8d", 0.2278, 0.0868, 0.4106], ["O", "4c", 0.2887, 0.25, 0.3782], ["O", "4c", 0.4973, 0.25, 0.8113], ["O", "8d", 0.0692, 0.0649, 0.3387], ["O", "8d", 0.1475, 0.0305, 0.8524], ["O", "8d", 0.2199, 0.0487, 0.5692]], "relaxed_in": "r²SCAN", "starting_structure": "a measured one from the Crystallography Open Database"}, "values": {"net_doping_per_cm3": [1e+18, 1e+19, 1e+20, 1e+21], "seebeck_coefficient_microvolt_per_K": {"300 K": [759, 561, 362, 161], "600 K": [798, 599, 400, 199], "900 K": [822, 623, 425, 224]}, "seebeck_coefficient_with_scattering_by_density_of_states_microvolt_per_K": {"300 K": [755, 557, 359, 167], "600 K": [808, 610, 412, 212], "900 K": [835, 636, 438, 239]}, "seebeck_coefficient_by_axis_microvolt_per_K": {"a": {"300 K": [753, 554, 355, 153], "600 K": [789, 590, 392, 190], "900 K": [811, 612, 414, 213]}, "b": {"300 K": [806, 608, 409, 207], "600 K": [832, 633, 434, 232], "900 K": [847, 648, 449, 248]}, "c": {"300 K": [732, 534, 335, 129], "600 K": [766, 567, 368, 164], "900 K": [798, 599, 401, 201]}}, "conductivity_over_relaxation_time_1e18_per_ohm_m_s": {"300 K": [0.0026, 0.026, 0.26, 2.3], "600 K": [0.0017, 0.017, 0.17, 1.6], "900 K": [0.0013, 0.013, 0.13, 1.2]}, "conductivity_over_relaxation_time_by_axis_1e18_per_ohm_m_s": {"a": {"300 K": [0.0036, 0.036, 0.36, 3.2], "600 K": [0.0023, 0.023, 0.22, 2.0], "900 K": [0.0017, 0.017, 0.16, 1.5]}, "b": {"300 K": [0.0018, 0.018, 0.19, 1.9], "600 K": [0.0017, 0.017, 0.17, 1.7], "900 K": [0.0015, 0.015, 0.15, 1.5]}, "c": {"300 K": [0.0023, 0.023, 0.22, 1.9], "600 K": [0.0012, 0.012, 0.12, 1.0], "900 K": [0.0008, 0.008, 0.079, 0.7]}}, "fermi_level_below_the_valence_band_top_eV": {"300 K": [-0.18, -0.12, -0.06, 0.01], "600 K": [-0.41, -0.29, -0.17, -0.04], "900 K": [-0.64, -0.46, -0.28, -0.09]}, "conductivity_mass_in_electron_masses": {"300 K": [11, 11, 11, 12], "600 K": [16, 16, 16, 18], "900 K": [21, 21, 22, 23]}, "seebeck_mass_in_electron_masses": {"300 K": [7.8, 7.8, 7.7, 6.8], "600 K": [5.3, 5.3, 5.2, 4.8], "900 K": [4.2, 4.2, 4.2, 3.9]}, "highest_power_factor_over_relaxation_time_1e10_W_per_m_K2_s": {"300 K": 6.2, "600 K": 6.3, "900 K": 6.2}, "doping_at_that_power_factor_per_cm3": {"300 K": 7e+20, "600 K": 1e+21, "900 K": 1e+21}, "seebeck_coefficient_at_that_power_factor_microvolt_per_K": {"300 K": 192, "600 K": 199, "900 K": 224}, "gap_of_these_bands_eV": 7.52}, "ground_state": {"method": "r²SCAN", "program": "dft", "energy_above_hull_meV_per_atom": 0, "magnetic_order": "none"}, "notes_on_the_results": {"notes": ["The holes are so heavy that they may hop rather than move in bands, which the calculation assumes.", "The bands are r²SCAN's, corrected by a fit to HSE06's own levels at 35 k-points. Near the edges the fit misses a point that is left out of it by about 1 meV, on average.", "The bands have a gap of 7.52 eV, against a gap of 6.38 eV in r²SCAN with spin–orbit coupling.", "Within 0.3 eV of their top, the valence bands have maxima at the zone-boundary point k = (0, 0, 0.5) (one valley, shared by 2 bands) and at the zone-boundary point k = (0, 0.5, 0.5) (one valley, 0.12 eV lower). Here k is in the reciprocal axes of the conventional cell. Valleys with a barrier of under 15 meV between them count as one. Where two bands cross, the interpolation can make the crossing look like a valley.", "The sums count the calculated bands' states within 1.2 eV of the band edges, with BoltzTraP2's limit on the Fermi function's argument (fd._FD_XMAX) set to 60. For the second set, our script finds the mean squared velocity at each energy in bins of 0.005 meV, on up to eight randomly shifted k-meshes.", "BoltzTraP2 interpolated the bands from 219 k-points that symmetry leaves distinct, and misses further points near the edges by about 1 meV. The crystal's lattice planes lie up to 9.1 Å apart, so each k-point near a band edge was put on a line of 12 across the zone, at right angles to those planes. As a check, the sums were repeated with lines of half as many, and with a Fourier series that is smoother from one line to the next, each time with other random shifts. That changes the given tables of Seebeck coefficients and conductivities by 2% or less, with a coefficient's size taken as at least 86 μV/K and at most 500.", "The highest power factor is sought among the dopings of 10¹⁷ to 10²¹ per cm³ that give the coefficient the carriers' own sign, and leave the Fermi level within 0.5 eV of the gap. At 600 and 900 K it is still rising at one of those limits."]}, "run_times": {"this_property": ["r²SCAN+SOC single point with band energies, 5 runs (52 atoms, 3×3×3 k-mesh): from 65 s (bands at 5 k-points) to 2.2 min (bands at 31 k-points) on 16 vCPUs, summing to 8.6 min.", "Gaussian-process model of a hybrid's correction to the bands, 3 runs: 1 s each on 4 vCPUs, summing to 3 s.", "HSE06+SOC single point with band energies, 5 runs (52 atoms, 8 k-points, bands at 6 k-points, light settings): 3.8 to 8.6 min each on 16 vCPUs (Intel Xeon), summing to 31 min.", "r²SCAN+SOC single point with band energies, 3 runs (52 atoms, 3×3×3 k-mesh): from 83 s (bands at 50 k-points) to 2.8 min (bands at 51 k-points) on 16 vCPUs (Intel Xeon), summing to 6.6 min.", "BoltzTraP2, band interpolation and Boltzmann transport, 3 runs (52 atoms, 26 bands): from 22 s to 28 s (both of those: 219 irreducible k-points) on 4 vCPUs (AMD EPYC), summing to 76 s.", "BoltzTraP2, band interpolation and search for valleys (52 atoms, 26 bands, 74 irreducible k-points): 3 s on 4 vCPUs (AMD EPYC).", "Together these used 12 vCPU-hours."]}}